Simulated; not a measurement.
{"formula": "ScNb2Pd9", "space_group": "I4/mmm", "property": "optical response and colour of a metal", "method": {"name": "r²SCAN", "program": "dft", "known_error": "In our tests on 21 metals, its reflectance near 633 nm missed the measured one by 4 percentage points in the median, but by 19 to 28 in copper, TiN and AuAl₂, and in an earlier test by 38 in VN."}, "notes": ["The spectrum is that of independent particles, without local fields or spin–orbit coupling. The free electrons' damping isn't calculated, but taken as 0.1 eV. The transitions between bands are smeared by 0.1 eV, and their lifetimes, which would smooth peaks and dips, are left out.", "A reflectance is a flat surface's at normal incidence, and the colour is that of its mirror reflection in daylight. They and ε are means over polarisations. The film is free-standing and has that mean ε, and the sunlight is AM1.5G. The sphere is far smaller than the wavelength, and a value for a range is a mean over photon energy.", "The lowest plasmon is taken as the first energy at which ε₁ rises through zero with an ε₂ under 2, or under 5 if that zero is sharp. The strongest peak of energy loss can lie far higher. Over 8 eV ε₁ often grazes zero, so the plasmon can be many eV wide, and another zero could have counted. Its energy hasn't been tested against measurement."], "values": {"unscreened_plasma_energy_of_free_electrons_eV": 3.62, "least_unscreened_plasma_energy_over_polarisations_eV": 2.87, "polarisation_of_plasmon_and_onset": "across c", "lowest_plasmon_eV": 9.55, "interband_onset_eV": null, "reflectance_percent": {"450 nm": 59, "550 nm": 57, "633 nm": 54, "650 nm": 53}, "permittivity_at_633_nm": {"ε1": 15, "ε2": 27}, "interband_ε2": {"0.5 eV": 29, "0.75 eV": 32, "1 eV": 21, "1.25 eV": 25, "1.5 eV": 31, "2 eV": 28, "3 eV": 32, "5 eV": 7.6}, "colour_CIELAB": {"L*": 80, "a*": -1, "b*": -2, "C*": 2}, "sunlight_absorbed_by_an_opaque_piece_percent": 43, "daylight_through_a_10_nm_film_percent": 13, "width_of_hyperbolic_range_eV": 0.0, "absorption_of_a_small_sphere_in_water_um2_per_um3": {"400 to 700 nm": 7.5, "700 to 1350 nm": 3.4}, "mean_interband_ε2_from_800_to_2500_nm": 27}, "structure": {"cell": {"a": 3.933, "c": 24.014}, "sites": [["Sc", "2a", 0, 0, 0], ["Nb", "4e", 0, 0, 0.334], ["Pd", "2b", 0, 0, 0.5], ["Pd", "4d", 0, 0.5, 0.25], ["Pd", "4e", 0, 0, 0.168], ["Pd", "8g", 0, 0.5, 0.0871]], "relaxed_in": "r²SCAN", "starting_structure": "a calculated one, made by putting other elements into a structure from the Materials Project or the Crystallography Open Database and relaxing it with the learned potential PET-OMat"}, "ground_state": {"method": "r²SCAN", "program": "dft", "energy_above_hull_meV_per_atom": 32, "magnetic_order": "none"}, "notes_on_the_results": {"notes": ["The free electrons' plasma energy is 3.62 eV (3.9 across c and 2.9 along c). The plasmon is given for light polarised across c, where the crystal conducts best. That polarisation's ε₁ first rises through zero at 0.58 eV, but with an ε₂ of 36 that is too damped to count as a plasmon. The lowest zero that is sharp, or has little loss, is the plasmon at 9.55 eV.", "Up to 8 eV, the mean ε₂ of the transitions between bands has local peaks of 31 at 1.5 eV and 33 at 2.2 eV. For light polarised across c, the ε₂ of the transitions between bands is already over 1 at 0.3 eV, the lowest energy that is looked at, so no onset is given. A clear window, in which it stays under 1 just above the plasmon, is looked for only where the plasmon lies under 5 eV.", "At 633 nm, depending on the polarisation, it reflects 55% across c and 52% along c, a contrast of 3 points.", "The absorption of a small sphere of it in water has no strong, clear peak between 0.5 and 5 eV, but rises to 63 μm² per μm³ by 5 eV. The sphere's plasmon needs ε₁ near −3.5 and a small ε₂.", "From 2.69 eV to 3.09 eV, ε₁ is negative for one polarisation and positive for another, and that is the widest of several such stretches. But to count as hyperbolic it has to be larger in size than ε₂ in both, and no such range is 0.05 eV wide. Within that stretch it comes nearest at 3.04 eV, where ε is −3.9 + 29i across c and 6.5 + 41i along c."]}, "run_times": {"this_property": ["r²SCAN single point with independent-particle optics (12 atoms, 324 k-points, 162-point k-mesh for the optics, 218 bands, k·p interpolation between the k-points): 3.2 min on 4 vCPUs (AMD EPYC)."]}}